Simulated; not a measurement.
{"material": "VNi₂Ga on Ge(001)", "family": "metallic compounds on silicon and germanium", "design": {"semiconductor": "Ge", "face": "(001)", "contact": "VNi2Ga"}, "name": "VNi₂Ga on Ge(001)", "semiconductor": "Ge", "semiconductor_face": "(001)", "contact": "VNi2Ga", "contact_structure": "relaxed from COD 1522462", "contact_space_group": "Fm-3m", "spin": "none, so any magnetic order is left out", "terminating_element": null, "segregated_element": null, "method": "Periodic cells of alternating semiconductor and contact, each with two interfaces and its own orientation of the contact, which takes the strain. The learned potential PET-MAD chose each cell's endings and arrangement. Our DFT code then relaxed all but the semiconductor's middle in r²SCAN (PAW, 480 eV). A barrier joins r²SCAN's Fermi level to the bulk's HSE06 band edges through the electrostatic potential in that middle, with spin–orbit coupling in the valence edge. It and the interface energy are means of the cell's two interfaces. The interface energy is against the bulk semiconductor and the strained contact, whose strain energy is the learned potential's, at the chemical potentials given, which are in the middle of any range that is left free, and against the pure element for any added atoms. That with no reservoir has each cell at the potentials that favour it least, of those that the two crystals allow. A relaxation has settled once its forces are under 0.12 eV/Å and the next step promises under 0.03 eV, or once they are under 0.35 eV/Å and two steps have gained under 0.03 eV.", "check_against_measurements": {"summary": "This method failed its comparison with measurements on such contacts. Against published barriers of 12 compound contacts on Si and Ge, half of them sputtered nitrides and most with one reading, it was 0.30 eV off (root mean square). The difference between two contacts was 0.36 eV off, which is worse than the 0.26 eV of predicting none, and had the right sign in only 7 of 18 pairs that differ by 0.2 eV or more. Three of the nitrides, including the worst miss, had an amorphous layer at the interface, which the calculation lacks, but it fails without them too. SiGe and interface energies are unchecked. So these values are this method's, and aren't known to be a real contact's.", "properties": {}}, "known_limit": "In the comparison with measurements, six of the seven contacts on Ge whose electron barriers were calculated under 0.35 eV measure 0.49 to 0.60 eV. So a low calculated electron barrier on Ge, or a high one for holes, is probably not a real contact's.", "notes": ["every interface is clean and at 0 K; the search lets the outer 3 to 4 Å of each crystal mix, which for a reactive metal can take up most or all of the contact, as that may be only 11 Å thick", "the search is short and can miss the lowest arrangement, and the barriers have no image lowering or band bending", "the k-mesh is shifted to leave out the zone's centre, so states at a band's very edge aren't sampled; a negative barrier means that the Fermi level lies in the band, and its size is rough", "VASP supplied the band edges' small steps from the k-mesh to the true extrema, and the spin–orbit shift"], "caution": "Some of these results are doubtful; see the notes after them.", "electron_barrier_eV": 0.53, "hole_barrier_eV": 0.13, "hse06_band_gap_eV": 0.65, "interface_energy_J_per_m2": 0.72, "interface_energy_with_no_reservoir_J_per_m2": 1.12, "values_are": "means over the cells", "cells_without_a_result": 0, "barrier_standard_error_eV": 0.1, "barrier_standard_error_is": "from the 0.14 eV by which such a contact's cells usually scatter", "chemical_potentials_against_the_elements_eV": {"Ge": 0.0, "V": -0.41, "Ni": -0.2, "Ga": -0.41}, "cells": [{"contact_face": "(100)", "contact_strains_percent": [-1.1, -1.1], "area_angstrom2": 64.4, "formula": "Ga16Ge64Ni40V16", "electron_barrier_eV": 0.49, "hole_barrier_eV": 0.17, "interface_energy_J_per_m2": 0.6, "k_mesh": [4, 4, 1], "largest_force_eV_per_angstrom": 0.036, "relaxation_settled": true, "thickest_mixed_layer_angstrom": 0.0, "contact_atoms": 72, "contact_atoms_over_3.6_angstrom_from_the_semiconductors": 48, "structure_from_the_learned_potential": {"lattice_angstrom": [[8.027, 0.0, 0.0], [0.0, 8.027, 0.0], [-4.022, 2.0, 35.656]], "species": ["Ni", "Ni", "Ni", "Ni", "Ni", "Ni", "Ni", "Ni", "V", "V", "V", "V", "Ga", "Ga", "Ga", "Ga", "Ni", "Ni", "Ni", "Ni", "Ni", "Ni", "Ni", "Ni", "Ge", "Ge", "Ge", "Ge", "Ge", "Ge", "Ge", "Ge", "Ge", "Ge", "Ge", "Ge", "Ge", "Ge", "Ge", "Ge", "Ge", "Ge", "Ge", "Ge", "Ge", "Ge", "Ge", "Ge", "Ge", "Ge", "Ge", "Ge", "Ge", "Ge", "Ge", "Ge", "Ge", "Ge", "Ge", "Ge", "Ge", "Ge", "Ge", "Ge", "Ge", "Ge", "Ge", "Ge", "Ge", "Ge", "Ge", "Ge", "Ge", "Ge", "Ge", "Ge", "Ge", "Ge", "Ge", "Ge", "Ge", "Ge", "Ge", "Ge", "Ge", "Ge", "Ge", "Ge", "Ni", "Ni", "Ni", "Ni", "Ni", "Ni", "Ni", "Ni", "Ga", "Ga", "Ga", "Ga", "V", "V", "V", "V", "Ni", "Ni", "Ni", "Ni", "Ni", "Ni", "Ni", "Ni", "V", "V", "V", "V", "Ga", "Ga", "Ga", "Ga", "Ni", "Ni", "Ni", "Ni", "Ni", "Ni", "Ni", "Ni", "V", "V", "V", "V", "Ga", "Ga", "Ga", "Ga"], "cartesian_positions_angstrom": [[2.014, 4.014, -14.212], [6.027, 8.027, -14.21], [2.022, 8.026, -14.202], [6.036, 4.013, -14.199], [4.022, 6.02, -14.184], [4.022, 1.998, -14.184], [8.034, 2.015, -14.181], [8.036, 6.021, -14.182], [2.014, 6.018, -12.724], [2.013, 2.008, -12.725], [6.026, 2.003, -12.725], [6.026, 6.023, -12.725], [4.022, 4.01, -12.73], [8.036, 0.004, -12.728], [8.041, 4.017, -12.718], [4.026, 8.023, -12.718], [8.028, 6.03, -11.374], [8.027, 2.009, -11.375], [4.014, 2.008, -11.374], [4.015, 6.012, -11.374], [6.029, 4.014, -11.297], [2.018, 8.027, -11.292], [2.029, 4.014, -11.284], [6.038, 8.027, -11.283], [2.006, 6.023, -10.003], [6.021, 2.011, -10.003], [6.021, 6.019, -10.003], [2.005, 2.006, -10.003], [2.014, 4.015, -8.535], [6.028, 8.029, -8.536], [2.015, 8.029, -8.534], [6.028, 4.016, -8.533], [8.033, 0.005, -7.111], [8.034, 4.018, -7.109], [4.02, 0.006, -7.11], [4.02, 4.018, -7.11], [4.015, 6.024, -5.688], [4.015, 2.011, -5.687], [0.001, 6.024, -5.688], [0.001, 2.01, -5.687], [6.02, 2.007, -4.257], [6.02, 6.02, -4.257], [2.007, 2.007, -4.257], [2.007, 6.02, -4.257], [6.02, 4.013, -2.838], [6.02, 8.027, -2.838], [2.007, 4.013, -2.838], [2.007, 8.027, -2.838], [0.0, 0.0, -1.419], [0.0, 4.013, -1.419], [4.013, 0.0, -1.419], [4.013, 4.013, -1.419], [0.0, 2.007, 0.0], [0.0, 6.02, 0.0], [4.013, 2.007, 0.0], [4.013, 6.02, 0.0], [2.007, 6.02, 1.419], [2.007, 2.007, 1.419], [6.02, 6.02, 1.419], [6.02, 2.007, 1.419], [2.007, 8.027, 2.838], [2.007, 4.013, 2.838], [6.02, 8.027, 2.838], [6.02, 4.013, 2.838], [4.013, 4.013, 4.257], [4.013, 0.0, 4.257], [8.027, 4.013, 4.257], [8.027, 0.0, 4.257], [4.009, 6.02, 5.683], [4.009, 2.006, 5.683], [8.023, 6.02, 5.684], [8.023, 2.006, 5.684], [2.002, 6.016, 7.114], [6.014, 6.016, 7.114], [2.001, 2.002, 7.115], [6.015, 2.002, 7.114], [2.002, 4.008, 8.534], [6.015, 4.008, 8.535], [6.013, 8.022, 8.535], [1.999, 8.021, 8.537], [-0.005, 4.003, 9.957], [4.007, 4.003, 9.957], [4.006, 8.017, 9.959], [8.018, 8.017, 9.959], [4.004, 1.997, 11.426], [8.014, 6.007, 11.426], [8.016, 1.998, 11.426], [4.004, 6.008, 11.426], [0.021, 8.016, 12.706], [4.018, 8.016, 12.709], [4.013, 4.003, 12.712], [8.017, 4.003, 12.715], [1.997, 1.99, 12.798], [1.997, 6.012, 12.798], [6.009, 6.001, 12.799], [6.01, 2.0, 12.798], [6.026, 8.015, 14.137], [2.002, 4.002, 14.14], [6.014, 4.001, 14.153], [2.011, 8.015, 14.153], [8.021, 6.012, 14.145], [4.007, 1.996, 14.146], [-0.005, 1.994, 14.145], [4.006, 6.011, 14.145], [6.019, 1.99, 15.603], [6.018, 6.015, 15.601], [2.005, 6.005, 15.605], [2.005, 2.001, 15.604], [8.026, 4.004, 15.627], [4.003, 4.006, 15.629], [4.024, 8.018, 15.629], [0.0, 8.018, 15.632], [2.006, 8.018, 17.081], [2.0, 4.004, 17.086], [6.019, 8.017, 17.086], [6.015, 4.005, 17.081], [-0.001, 1.998, 17.073], [-0.004, 6.009, 17.071], [4.012, 1.999, 17.07], [4.014, 6.012, 17.072], [2.009, 1.996, 18.549], [2.005, 6.013, 18.544], [6.018, 2.0, 18.546], [6.021, 6.009, 18.552], [4.013, 8.024, 18.529], [4.013, 4.007, 18.529], [0.003, 8.018, 18.529], [-0.004, 4.008, 18.532], [8.027, 6.013, 19.996], [8.024, 1.998, 19.992], [4.009, 6.016, 19.992], [4.012, 2.002, 19.996], [6.02, 8.02, 20.005], [6.017, 4.003, 20.008], [2.007, 8.016, 20.007], [2.006, 4.006, 20.005]]}, "structure_relaxed_in_r2scan": {"lattice_angstrom": [[8.027, 0.0, 0.0], [0.0, 8.027, 0.0], [-4.016, 1.997, 35.651]], "species": ["Ni", "Ni", "Ni", "Ni", "Ni", "Ni", "Ni", "Ni", "V", "V", "V", "V", "Ga", "Ga", "Ga", "Ga", "Ni", "Ni", "Ni", "Ni", "Ni", "Ni", "Ni", "Ni", "Ge", "Ge", "Ge", "Ge", "Ge", "Ge", "Ge", "Ge", "Ge", "Ge", "Ge", "Ge", "Ge", "Ge", "Ge", "Ge", "Ge", "Ge", "Ge", "Ge", "Ge", "Ge", "Ge", "Ge", "Ge", "Ge", "Ge", "Ge", "Ge", "Ge", "Ge", "Ge", "Ge", "Ge", "Ge", "Ge", "Ge", "Ge", "Ge", "Ge", "Ge", "Ge", "Ge", "Ge", "Ge", "Ge", "Ge", "Ge", "Ge", "Ge", "Ge", "Ge", "Ge", "Ge", "Ge", "Ge", "Ge", "Ge", "Ge", "Ge", "Ge", "Ge", "Ge", "Ge", "Ni", "Ni", "Ni", "Ni", "Ni", "Ni", "Ni", "Ni", "Ga", "Ga", "Ga", "Ga", "V", "V", "V", "V", "Ni", "Ni", "Ni", "Ni", "Ni", "Ni", "Ni", "Ni", "V", "V", "V", "V", "Ga", "Ga", "Ga", "Ga", "Ni", "Ni", "Ni", "Ni", "Ni", "Ni", "Ni", "Ni", "V", "V", "V", "V", "Ga", "Ga", "Ga", "Ga"], "cartesian_positions_angstrom": [[2.007, 4.014, -14.189], [6.02, 8.027, -14.189], [2.01, 8.026, -14.174], [6.023, 4.013, -14.173], [4.016, 6.014, -14.146], [4.015, 1.999, -14.146], [8.028, 2.012, -14.146], [8.03, 6.024, -14.146], [2.01, 6.017, -12.72], [2.009, 2.009, -12.721], [6.022, 2.003, -12.72], [6.023, 6.023, -12.72], [4.01, 4.008, -12.729], [8.024, 0.004, -12.728], [8.033, 4.018, -12.727], [4.019, 8.021, -12.726], [8.032, 6.025, -11.414], [8.031, 2.012, -11.414], [4.017, 2.0, -11.414], [4.019, 6.013, -11.414], [6.019, 4.013, -11.326], [2.005, 8.027, -11.322], [2.006, 4.013, -11.304], [6.02, 8.027, -11.302], [2.012, 6.024, -10.004], [6.025, 2.012, -10.004], [6.026, 6.015, -10.004], [2.011, 2.003, -10.004], [2.009, 4.013, -8.535], [6.022, 8.027, -8.537], [2.008, 8.027, -8.531], [6.022, 4.013, -8.529], [8.026, 0.0, -7.114], [8.03, 4.014, -7.113], [4.016, 0.001, -7.114], [4.013, 4.015, -7.112], [4.014, 6.021, -5.687], [4.014, 2.007, -5.687], [0.0, 6.02, -5.687], [0.0, 2.007, -5.687], [6.02, 2.007, -4.257], [6.02, 6.02, -4.257], [2.007, 2.007, -4.257], [2.007, 6.02, -4.257], [6.02, 4.013, -2.838], [6.02, 8.027, -2.838], [2.007, 4.013, -2.838], [2.007, 8.027, -2.838], [0.0, 0.0, -1.419], [0.0, 4.013, -1.419], [4.013, 0.0, -1.419], [4.013, 4.013, -1.419], [0.0, 2.007, 0.0], [0.0, 6.02, 0.0], [4.013, 2.007, 0.0], [4.013, 6.02, 0.0], [2.007, 6.02, 1.419], [2.007, 2.007, 1.419], [6.02, 6.02, 1.419], [6.02, 2.007, 1.419], [2.007, 8.027, 2.838], [2.007, 4.013, 2.838], [6.02, 8.027, 2.838], [6.02, 4.013, 2.838], [4.013, 4.013, 4.257], [4.013, 0.0, 4.257], [8.027, 4.013, 4.257], [8.027, 0.0, 4.257], [4.014, 6.019, 5.685], [4.014, 2.006, 5.684], [8.026, 6.019, 5.684], [8.026, 2.006, 5.684], [2.006, 6.016, 7.111], [6.02, 6.016, 7.112], [2.006, 2.002, 7.111], [6.02, 2.002, 7.111], [2.007, 4.008, 8.534], [6.019, 4.008, 8.534], [6.02, 8.022, 8.537], [2.006, 8.022, 8.537], [-0.001, 4.005, 9.953], [4.013, 4.005, 9.954], [4.012, 8.019, 9.956], [8.026, 8.018, 9.958], [4.017, 1.999, 11.425], [8.029, 6.007, 11.425], [8.029, 2.001, 11.426], [4.016, 6.01, 11.426], [-0.003, 8.016, 12.727], [4.01, 8.018, 12.733], [4.009, 4.004, 12.735], [8.022, 4.003, 12.741], [2.009, 1.997, 12.835], [2.009, 6.01, 12.836], [6.022, 6.01, 12.836], [6.022, 1.997, 12.836], [6.021, 8.017, 14.146], [2.005, 4.003, 14.148], [6.016, 4.003, 14.151], [2.006, 8.017, 14.149], [8.027, 6.011, 14.141], [4.013, 1.997, 14.141], [0.001, 1.994, 14.141], [4.014, 6.011, 14.141], [6.02, 1.995, 15.567], [6.019, 6.011, 15.566], [2.006, 6.01, 15.567], [2.006, 1.996, 15.566], [8.025, 4.002, 15.6], [4.009, 4.006, 15.605], [4.018, 8.018, 15.602], [0.001, 8.016, 15.606], [2.008, 8.017, 17.07], [2.005, 4.003, 17.07], [6.02, 8.016, 17.07], [6.02, 4.004, 17.07], [0.0, 1.996, 17.061], [-0.002, 6.008, 17.06], [4.012, 1.999, 17.06], [4.014, 6.012, 17.061], [2.007, 1.996, 18.551], [2.006, 6.01, 18.543], [6.019, 1.998, 18.544], [6.02, 6.009, 18.552], [4.014, 8.021, 18.525], [4.013, 4.006, 18.524], [0.003, 8.013, 18.523], [-0.002, 4.002, 18.526], [8.028, 6.008, 20.003], [8.025, 1.994, 20.003], [4.011, 6.012, 20.003], [4.014, 1.999, 20.002], [6.021, 8.019, 20.011], [6.018, 4.001, 20.013], [2.007, 8.014, 20.013], [2.006, 4.006, 20.012]]}}, {"contact_face": "(100)", "contact_strains_percent": [-1.1, -1.1], "area_angstrom2": 80.5, "formula": "Ga20Ge95Ni50V20", "electron_barrier_eV": 0.57, "hole_barrier_eV": 0.09, "interface_energy_J_per_m2": 0.84, "rough_electron_barriers_at_the_semiconductors_upper_and_lower_faces_from_the_field_in_its_middle_eV": [0.64, 0.49], "k_mesh": [4, 4, 1], "largest_force_eV_per_angstrom": 0.088, "relaxation_settled": true, "thickest_mixed_layer_angstrom": 0.8, "contact_atoms": 90, "contact_atoms_over_3.6_angstrom_from_the_semiconductors": 50, "structure_from_the_learned_potential": {"lattice_angstrom": [[4.013, 8.027, 0.0], [-8.027, 4.013, 0.0], [4.919, 0.229, 39.356]], "species": ["Ni", "Ni", "Ni", "Ni", "Ni", "Ni", "Ni", "Ni", "Ni", "Ni", "V", "V", "V", "Ga", "V", "Ga", "Ga", "Ga", "V", "Ga", "Ni", "Ni", "Ni", "Ni", "Ni", "Ni", "Ni", "Ni", "Ni", "Ni", "Ni", "Ge", "Ge", "Ge", "Ge", "Ge", "Ge", "Ge", "Ge", "Ge", "Ge", "Ge", "Ge", "Ge", "Ge", "Ge", "Ge", "Ge", "Ge", "Ge", "Ge", "Ge", "Ge", "Ge", "Ge", "Ge", "Ge", "Ge", "Ge", "Ge", "Ge", "Ge", "Ge", "Ge", "Ge", "Ge", "Ge", "Ge", "Ge", "Ge", "Ge", "Ge", "Ge", "Ge", "Ge", "Ge", "Ge", "Ge", "Ge", "Ge", "Ge", "Ge", "Ge", "Ge", "Ge", "Ge", "Ge", "Ge", "Ge", "Ge", "Ge", "Ge", "Ge", "Ge", "Ge", "Ge", "Ge", "Ge", "Ge", "Ge", "Ge", "Ge", "Ge", "Ge", "Ge", "Ge", "Ge", "Ge", "Ge", "Ge", "Ge", "Ge", "Ge", "Ge", "Ge", "Ge", "Ge", "Ge", "Ge", "Ge", "Ge", "Ge", "Ge", "Ge", "Ni", "Ni", "Ni", "Ge", "Ge", "Ni", "Ni", "Ni", "Ni", "Ni", "Ni", "V", "Ga", "Ga", "Ga", "V", "Ga", "V", "Ga", "V", "V", "Ni", "Ni", "Ni", "Ni", "Ni", "Ni", "Ni", "Ni", "Ni", "Ni", "V", "V", "V", "V", "V", "Ga", "Ga", "Ga", "Ga", "Ga", "Ni", "Ni", "Ni", "Ni", "Ni", "Ni", "Ni", "Ni", "Ni", "Ni", "V", "V", "V", "V", "V", "Ga", "Ga", "Ga", "Ga", "Ga"], "cartesian_positions_angstrom": [[-7.434, 3.717, -16.735], [-4.719, 3.332, -16.712], [-1.094, 8.663, -16.745], [1.757, 8.207, -16.68], [-3.818, 9.056, -16.694], [-4.261, 6.206, -16.529], [1.344, 5.433, -16.507], [-1.484, 5.782, -16.518], [-1.823, 2.932, -16.511], [0.991, 2.62, -16.497], [-2.66, 7.527, -15.201], [-5.865, 4.859, -15.204], [3.06, 6.642, -15.195], [0.122, 7.133, -15.196], [-3.565, 1.755, -15.195], [-3.123, 4.51, -15.185], [-0.606, 1.258, -15.197], [-5.389, 7.868, -15.148], [-0.255, 4.195, -15.087], [-2.244, 10.226, -15.056], [-1.549, 5.955, -13.881], [1.428, 5.584, -13.863], [1.074, 2.432, -13.843], [-1.966, 2.78, -13.83], [-4.263, 6.135, -13.777], [1.752, 8.249, -13.647], [-3.901, 9.148, -13.495], [-1.074, 8.548, -13.414], [-4.572, 3.373, -13.398], [-7.534, 3.849, -13.314], [-0.252, 4.187, -12.667], [-2.821, 7.364, -12.306], [-2.67, 4.511, -12.295], [-5.831, 7.911, -12.266], [2.789, 6.676, -12.215], [-5.771, 5.061, -12.248], [-0.55, 1.753, -12.164], [0.566, 9.693, -12.144], [-0.01, 6.598, -12.081], [-2.228, 10.22, -12.045], [-2.002, 1.942, -10.076], [-2.854, 6.059, -10.047], [-5.378, 5.932, -9.901], [2.855, 6.088, -9.803], [-2.659, 10.066, -9.647], [-2.056, 4.039, -8.706], [-5.936, 8.026, -8.621], [2.085, 8.051, -8.539], [-2.103, 7.954, -8.533], [-5.997, 4.046, -8.418], [-0.009, 4.052, -7.258], [-0.004, 7.987, -7.195], [-3.951, 3.931, -7.084], [-4.036, 8.007, -7.019], [0.008, 0.119, -7.023], [0.006, 9.959, -5.685], [-4.012, 5.967, -5.66], [-4.017, 10.075, -5.666], [0.001, 2.122, -5.674], [0.004, 6.009, -5.73], [2.007, 6.02, -4.257], [-2.007, 2.007, -4.257], [-2.007, 6.02, -4.257], [-2.007, 10.033, -4.257], [-6.02, 6.02, -4.257], [2.007, 8.027, -2.838], [-2.007, 4.013, -2.838], [-2.007, 8.027, -2.838], [-6.02, 4.013, -2.838], [-6.02, 8.027, -2.838], [-4.013, 8.027, -1.419], [0.0, 0.0, -1.419], [0.0, 4.013, -1.419], [0.0, 8.027, -1.419], [-4.013, 4.013, -1.419], [-4.013, 10.033, 0.0], [0.0, 2.007, 0.0], [0.0, 6.02, 0.0], [0.0, 10.033, 0.0], [-4.013, 6.02, 0.0], [-2.007, 6.02, 1.419], [-2.007, 10.033, 1.419], [-6.02, 6.02, 1.419], [2.007, 6.02, 1.419], [-2.007, 2.007, 1.419], [-2.007, 8.027, 2.838], [-6.02, 4.013, 2.838], [-6.02, 8.027, 2.838], [2.007, 8.027, 2.838], [-2.007, 4.013, 2.838], [0.0, 4.013, 4.257], [0.0, 8.027, 4.257], [-4.013, 4.013, 4.257], [-4.013, 8.027, 4.257], [0.0, 0.0, 4.257], [-0.019, 6.021, 5.68], [0.01, 10.027, 5.686], [-4.025, 6.017, 5.68], [-4.012, 10.036, 5.67], [-0.002, 2.01, 5.702], [2.0, 6.081, 7.077], [-2.005, 9.999, 7.089], [-2.029, 5.98, 7.112], [-6.014, 6.028, 7.128], [-2.012, 1.988, 7.149], [2.022, 4.097, 8.482], [-6.052, 3.969, 8.514], [-1.981, 7.987, 8.523], [-2.057, 3.992, 8.581], [2.015, 8.016, 8.614], [0.022, 4.005, 9.89], [-3.997, 8.122, 9.917], [-4.101, 3.951, 10.007], [-0.018, 8.009, 10.019], [-3.98, 11.985, 10.053], [-4.479, 6.108, 11.214], [0.328, 2.041, 11.366], [-0.06, 5.94, 11.448], [-0.205, 9.988, 11.561], [-3.555, 9.985, 11.57], [-2.422, 5.61, 12.474], [2.283, 7.719, 12.566], [-1.664, 2.395, 12.752], [1.918, 4.681, 12.852], [-6.017, 6.363, 12.95], [-3.826, 7.635, 13.244], [-1.892, 10.012, 13.231], [-1.465, 7.73, 13.456], [-5.422, 4.244, 13.66], [0.606, 9.149, 13.737], [-4.433, 10.159, 13.828], [0.624, 6.47, 13.82], [-0.008, 0.799, 13.975], [0.1, 3.582, 14.134], [-2.59, 4.028, 14.141], [-3.842, 5.829, 15.073], [2.234, 7.636, 15.347], [-3.297, 8.533, 15.421], [-0.946, 5.348, 15.382], [1.958, 4.724, 15.413], [-4.187, 2.703, 15.464], [-1.456, 2.334, 15.453], [-6.573, 6.05, 15.467], [-2.936, 11.244, 15.472], [-0.534, 8.06, 15.652], [-2.633, 4.151, 16.71], [0.771, 6.367, 16.859], [-0.184, 0.809, 16.873], [-5.294, 4.446, 16.849], [-4.568, 10.106, 16.867], [0.168, 3.668, 16.821], [-2.289, 6.774, 16.861], [-4.894, 7.14, 16.885], [-1.765, 9.683, 16.992], [1.122, 9.161, 17.032], [2.297, 7.594, 18.388], [-4.122, 2.848, 18.344], [-6.573, 6.029, 18.324], [-0.993, 5.227, 18.304], [-3.369, 8.426, 18.313], [-1.357, 2.486, 18.34], [-3.767, 5.586, 18.408], [1.884, 4.767, 18.295], [-0.569, 7.96, 18.358], [-2.954, 11.293, 18.362], [0.667, 6.363, 19.771], [-1.776, 9.612, 19.747], [-0.129, 0.821, 19.826], [-2.552, 4.058, 19.889], [-4.926, 7.268, 19.8], [1.048, 9.193, 19.773], [-5.39, 4.418, 19.85], [0.264, 3.679, 19.806], [-2.18, 6.851, 19.822], [-4.54, 9.97, 19.814], [-1.357, 2.405, 21.181], [-3.746, 5.652, 21.29], [1.874, 4.812, 21.292], [-0.554, 8.038, 21.276], [-2.979, 11.211, 21.271], [-0.934, 5.289, 21.291], [-3.34, 8.435, 21.354], [2.246, 7.574, 21.26], [-4.207, 2.776, 21.236], [-6.526, 6.062, 21.242]]}, "structure_relaxed_in_r2scan": {"lattice_angstrom": [[4.013, 8.027, 0.0], [-8.027, 4.013, 0.0], [4.92, 0.235, 39.35]], "species": ["Ni", "Ni", "Ni", "Ni", "Ni", "Ni", "Ni", "Ni", "Ni", "Ni", "V", "V", "V", "Ga", "V", "Ga", "Ga", "Ga", "V", "Ga", "Ni", "Ni", "Ni", "Ni", "Ni", "Ni", "Ni", "Ni", "Ni", "Ni", "Ni", "Ge", "Ge", "Ge", "Ge", "Ge", "Ge", "Ge", "Ge", "Ge", "Ge", "Ge", "Ge", "Ge", "Ge", "Ge", "Ge", "Ge", "Ge", "Ge", "Ge", "Ge", "Ge", "Ge", "Ge", "Ge", "Ge", "Ge", "Ge", "Ge", "Ge", "Ge", "Ge", "Ge", "Ge", "Ge", "Ge", "Ge", "Ge", "Ge", "Ge", "Ge", "Ge", "Ge", "Ge", "Ge", "Ge", "Ge", "Ge", "Ge", "Ge", "Ge", "Ge", "Ge", "Ge", "Ge", "Ge", "Ge", "Ge", "Ge", "Ge", "Ge", "Ge", "Ge", "Ge", "Ge", "Ge", "Ge", "Ge", "Ge", "Ge", "Ge", "Ge", "Ge", "Ge", "Ge", "Ge", "Ge", "Ge", "Ge", "Ge", "Ge", "Ge", "Ge", "Ge", "Ge", "Ge", "Ge", "Ge", "Ge", "Ge", "Ge", "Ge", "Ge", "Ni", "Ni", "Ni", "Ge", "Ge", "Ni", "Ni", "Ni", "Ni", "Ni", "Ni", "V", "Ga", "Ga", "Ga", "V", "Ga", "V", "Ga", "V", "V", "Ni", "Ni", "Ni", "Ni", "Ni", "Ni", "Ni", "Ni", "Ni", "Ni", "V", "V", "V", "V", "V", "Ga", "Ga", "Ga", "Ga", "Ga", "Ni", "Ni", "Ni", "Ni", "Ni", "Ni", "Ni", "Ni", "Ni", "Ni", "V", "V", "V", "V", "V", "Ga", "Ga", "Ga", "Ga", "Ga"], "cartesian_positions_angstrom": [[-7.424, 3.718, -16.717], [-4.733, 3.316, -16.682], [-1.112, 8.66, -16.689], [1.756, 8.2, -16.587], [-3.82, 9.09, -16.655], [-4.268, 6.199, -16.519], [1.369, 5.468, -16.515], [-1.504, 5.812, -16.537], [-1.831, 2.894, -16.509], [1.0, 2.588, -16.508], [-2.67, 7.507, -15.163], [-5.871, 4.875, -15.155], [3.054, 6.65, -15.148], [0.11, 7.106, -15.157], [-3.553, 1.756, -15.154], [-3.124, 4.496, -15.192], [-0.588, 1.268, -15.163], [-5.401, 7.864, -15.156], [-0.25, 4.198, -15.089], [-2.247, 10.232, -15.039], [-1.578, 5.924, -13.867], [1.446, 5.542, -13.844], [1.064, 2.461, -13.798], [-1.957, 2.809, -13.798], [-4.253, 6.149, -13.764], [1.75, 8.253, -13.604], [-3.87, 9.116, -13.506], [-1.08, 8.557, -13.405], [-4.62, 3.374, -13.41], [-7.514, 3.858, -13.3], [-0.259, 4.207, -12.642], [-2.796, 7.348, -12.27], [-2.742, 4.534, -12.307], [-5.75, 7.9, -12.278], [2.827, 6.655, -12.213], [-5.771, 5.072, -12.219], [-0.568, 1.724, -12.174], [0.551, 9.728, -12.136], [0.03, 6.673, -12.151], [-2.232, 10.218, -12.037], [-1.991, 1.957, -10.079], [-2.842, 6.067, -9.993], [-5.368, 5.91, -9.873], [2.853, 6.078, -9.794], [-2.665, 10.05, -9.641], [-2.062, 4.04, -8.673], [-5.933, 8.01, -8.624], [2.069, 8.045, -8.544], [-2.1, 7.961, -8.508], [-6.013, 4.028, -8.412], [-0.002, 4.05, -7.245], [-0.004, 7.986, -7.179], [-3.971, 3.929, -7.075], [-4.039, 8.008, -7.014], [-0.006, 0.113, -7.026], [0.007, 9.962, -5.681], [-4.013, 5.97, -5.663], [-4.021, 10.071, -5.67], [-0.003, 2.11, -5.672], [0.005, 6.007, -5.72], [2.007, 6.02, -4.257], [-2.007, 2.007, -4.257], [-2.007, 6.02, -4.257], [-2.007, 10.033, -4.257], [-6.02, 6.02, -4.257], [2.007, 8.027, -2.838], [-2.007, 4.013, -2.838], [-2.007, 8.027, -2.838], [-6.02, 4.013, -2.838], [-6.02, 8.027, -2.838], [-4.013, 8.027, -1.419], [0.0, 0.0, -1.419], [0.0, 4.013, -1.419], [0.0, 8.027, -1.419], [-4.013, 4.013, -1.419], [-4.013, 10.033, 0.0], [0.0, 2.007, 0.0], [0.0, 6.02, 0.0], [0.0, 10.033, 0.0], [-4.013, 6.02, 0.0], [-2.007, 6.02, 1.419], [-2.007, 10.033, 1.419], [-6.02, 6.02, 1.419], [2.007, 6.02, 1.419], [-2.007, 2.007, 1.419], [-2.007, 8.027, 2.838], [-6.02, 4.013, 2.838], [-6.02, 8.027, 2.838], [2.007, 8.027, 2.838], [-2.007, 4.013, 2.838], [0.0, 4.013, 4.257], [0.0, 8.027, 4.257], [-4.013, 4.013, 4.257], [-4.013, 8.027, 4.257], [0.0, 0.0, 4.257], [-0.016, 6.02, 5.673], [0.013, 10.022, 5.682], [-4.019, 6.016, 5.677], [-4.016, 10.034, 5.663], [-0.003, 2.009, 5.702], [1.998, 6.069, 7.067], [-2.007, 9.992, 7.069], [-2.022, 5.979, 7.101], [-6.009, 6.02, 7.119], [-2.012, 1.982, 7.147], [2.02, 4.085, 8.466], [-6.048, 3.956, 8.487], [-1.992, 7.983, 8.499], [-2.053, 3.993, 8.57], [2.011, 8.002, 8.605], [0.022, 3.983, 9.879], [-4.006, 8.106, 9.898], [-4.106, 3.939, 9.985], [-0.032, 7.998, 9.997], [-3.964, 11.962, 10.02], [-4.47, 6.09, 11.218], [0.308, 2.007, 11.341], [-0.08, 5.919, 11.42], [-0.232, 9.976, 11.517], [-3.576, 9.963, 11.548], [-2.409, 5.631, 12.492], [2.281, 7.733, 12.607], [-1.662, 2.431, 12.762], [1.895, 4.692, 12.853], [-6.034, 6.348, 12.922], [-3.842, 7.668, 13.225], [-1.918, 10.036, 13.196], [-1.486, 7.749, 13.474], [-5.386, 4.268, 13.702], [0.577, 9.168, 13.657], [-4.424, 10.152, 13.845], [0.584, 6.484, 13.758], [0.018, 0.821, 13.928], [0.117, 3.597, 14.178], [-2.572, 4.05, 14.162], [-3.826, 5.833, 15.093], [2.234, 7.653, 15.328], [-3.293, 8.539, 15.414], [-0.943, 5.396, 15.389], [1.962, 4.72, 15.41], [-4.151, 2.69, 15.477], [-1.435, 2.332, 15.454], [-6.59, 6.052, 15.476], [-2.923, 11.272, 15.451], [-0.49, 8.095, 15.623], [-2.603, 4.173, 16.729], [0.81, 6.365, 16.846], [-0.184, 0.796, 16.93], [-5.266, 4.456, 16.817], [-4.564, 10.135, 16.818], [0.142, 3.689, 16.808], [-2.284, 6.825, 16.877], [-4.89, 7.154, 16.865], [-1.783, 9.658, 16.985], [1.147, 9.152, 17.063], [2.295, 7.566, 18.393], [-4.134, 2.834, 18.333], [-6.552, 6.043, 18.308], [-0.978, 5.258, 18.299], [-3.389, 8.447, 18.332], [-1.352, 2.503, 18.337], [-3.764, 5.611, 18.393], [1.9, 4.775, 18.3], [-0.568, 7.955, 18.367], [-2.941, 11.271, 18.359], [0.683, 6.359, 19.793], [-1.772, 9.603, 19.77], [-0.122, 0.816, 19.78], [-2.547, 4.072, 19.846], [-4.94, 7.264, 19.832], [1.036, 9.209, 19.754], [-5.38, 4.445, 19.814], [0.277, 3.674, 19.793], [-2.199, 6.862, 19.829], [-4.532, 9.984, 19.882], [-1.354, 2.412, 21.18], [-3.744, 5.629, 21.298], [1.862, 4.801, 21.312], [-0.543, 8.046, 21.301], [-2.966, 11.253, 21.289], [-0.933, 5.278, 21.281], [-3.337, 8.437, 21.388], [2.235, 7.615, 21.266], [-4.198, 2.808, 21.229], [-6.544, 6.038, 21.255]]}}], "notes_on_the_results": {"notes": ["at hole barriers under 0.02 eV the Fermi level is inside r²SCAN's own valence band, whose holes may hold the barrier up", "the search could add or remove atoms at the chemical potentials given, as if from a reservoir, and the interface energy includes what that gained; had the two crystals been their only source, with pure elements left over, the same cells would give 1.12 J/m², or less if those elements reacted in turn"]}, "run_times": ["structure search with the learned potential PET-MAD, 2 runs (136 to 185 atoms): 649 to 946 s each on 16 vCPUs (AMD EPYC, Intel Xeon).", "r²SCAN relaxation in our DFT code, 2 runs (136 to 185 atoms): 145 to 301 s each on 16 vCPUs (AMD EPYC, Intel Xeon).", "r²SCAN single point in our DFT code (136 atoms): 981 s on 16 vCPUs (AMD EPYC).", "r²SCAN single point in our DFT code (185 atoms): 369 s on 60 vCPUs (Intel Xeon)."]}